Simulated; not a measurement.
{"formula": "LaPrO2Br2", "space_group": "P4mm", "property": "refractive index and optical absorption", "method": {"name": "r²SCAN+rVV10 by independent particles, moved to HSE06's gap, without excitons, local fields, phonons or spin–orbit coupling", "program": "our DFT code", "known_error": "We have no test with 4f electrons held in the core, and in our tests on 54 other crystals with direct gaps over 1.2 eV, it missed the refractive index measured below the gap by 3% on average."}, "notes": ["The 4f electrons of Pr are held in the core, so every transition from or to them is missing, and the real crystal can absorb light below these onsets. r²SCAN+rVV10 misplaces the f levels of La, so the transitions from or to them are unreliable.", "The remaining notes are on the crystal's structure and ground state.", "Pr is calculated as trivalent, with its 4f electrons held in the core, so their moment and levels are left out. Its PAW file is pslibrary's, regenerated with an added f projector that was set by agreement with VASP.", "Pr's filled 4f level can really lie above the anions' bands, and narrow the gap greatly.", "The gap in r²SCAN+rVV10 is usually too narrow, unless a real 4f level lies inside it."], "caution": "The crystal's structure or ground state is in some doubt; see the notes after the results.", "structure": {"cell": {"a": 4.127, "c": 7.379}, "sites": [["La", "1a", 0, 0, 0], ["Pr", "1b", 0.5, 0.5, 0.3226], ["O", "2c", 0.5, 0, 0.1611], ["Br", "1a", 0, 0, 0.5211], ["Br", "1b", 0.5, 0.5, 0.7941]], "relaxed_in": "r²SCAN+rVV10", "starting_structure": "a calculated one from the Open Quantum Materials Database"}, "values": {"refractive_index_at_long_wavelengths": 2.06, "electronic_permittivity": 4.23, "refractive_index_at_589_nm": 2.1, "refractive_index_at_589_nm_by_polarisation": {"across c": 2.11, "along c": 2.07}, "birefringence_at_long_wavelengths": 0.042, "birefringence_at_589_nm": 0.043, "abbe_number": 36, "onset_of_direct_absorption_at_1_per_μm_eV": 5.92, "onset_above_band_gap_eV": 0.59, "onset_of_direct_absorption_at_10_per_μm_eV": 6.31, "direct_absorption_at_589_nm_per_μm": 0, "efficiency_of_an_ideal_solar_cell_0.5_μm_thick_by_direct_absorption_percent": 0.0}, "ground_state": {"method": "r²SCAN+rVV10", "program": "our DFT code", "energy_above_hull_meV_per_atom": 0, "magnetic_order_without_4f_moments": "none"}, "notes_on_the_results": {"notes": ["Every transition is moved up by 0.95 eV, which makes the least direct gap 5.32 eV, as in HSE06. That is also its band gap.", "The transition across r²SCAN+rVV10's least direct gap, at Γ, is weak: its Kane energy 2|p|²/m is 0.12 eV, as a mean over polarisations (0.18 across c and 0.00 along c). That is summed over the 2 transitions within about 0.03 eV of the lowest. The first transition at that point whose mean Kane energy is 1 eV or more lies 1.19 eV higher.", "Direct absorption that is under 1 per μm, but can still matter in a thick piece, begins at the least direct gap of 5.32 eV.", "Some polarisation reaches 1 per μm at 5.83 eV, and at 6.19 eV all of them do, a spread of 0.36 eV. By axis, it is first reached at 5.83 eV across c and 6.19 eV along c.", "Up to 12 eV, the mean ε₂, smoothed by 0.1 eV, has peaks of 6.4 at 7.3 eV and 7.5 at 8.4 eV.", "The onsets share the error of HSE06's gap. In our tests on crystals other than halides to which it gave 4 to 6 eV, HSE06 missed 14 measured band gaps by 0.4 eV on average, nearly always too narrow, and 28 edges of absorption by as much, either way.", "The remaining notes are on the crystal's structure and ground state.", "The crystal's strongest bonds, judged by their lengths, formed layers before its relaxation, and now form a three-dimensional network."]}, "run_times": {"this_property": ["Our DFT code, HSE06 single point with band energies (6 atoms, 75 k-points, bands at 2 k-points): 61 s on 16 vCPUs (Intel Xeon).", "Our DFT code, r²SCAN+rVV10 single point with independent-particle optics (6 atoms, 128 k-points, 66 bands, k·p interpolation between the k-points): 33 s on 4 vCPUs (Intel Xeon).", "Our DFT code, r²SCAN+rVV10 single point with independent-particle optics (6 atoms, 128 k-points, 1 k-point for the optics, 31 empty bands): 16 s on 4 vCPUs (Intel Xeon).", "Together these used 20 vCPU-minutes."]}}